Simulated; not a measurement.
{"formula": "Ni7Pt4Ge", "space_group": "Cm", "property": "orbital make-up of the electronic states", "method": {"name": "r²SCAN, with Löwdin's projections of the states", "program": "our DFT code", "known_error": "In our tests on 61 crystals, our DFT code and VASP agreed within 0.05 eV on a centre and 1 point on a share nine times in ten, but another choice of orbitals often changes a share by 10 to 60% of itself, and typically moves a centre by 0.1 eV, or by 0.3 for an early metal's d and 0.7 for a metal's p."}, "notes": ["Our DFT code projects the states on free atoms' orbitals, made orthogonal by Löwdin's method, and our own script averages over energy, so counts and shares are approximate.", "A shell's centre is the mean energy of the middle 80% of its filled states, over all its element's atoms, and its marks are the means around their 10% and 90% points. Its count includes its share of the bonds, so a formally empty shell has one too.", "Energies are from the Fermi level, and states are counted down to −12 eV, or −17 for Ge 4s and Ge 4p. A shell may have gaps between its marks, so its centre is a mean and needn't be a level. Weight in a distant band can pull a mark far out, and the centre too.", "Densities of states are of both spins, and are converged to about 5%, except beside narrow peaks and in dips. Those at the Fermi level are averaged over about 0.1 eV, so beside a steep edge they take in its tail.", "The rest of the states lies in shells that aren't named, such as most elements' outer s, or in no orbital, as between the atoms. Most metals' empty p shells aren't projected on, so their neighbours' counts and shares take in part of that weight.", "These states are calculated without spin–orbit coupling, which would split Pt 5d.", "The remaining notes are on the crystal's structure and ground state.", "r²SCAN can give a metal moments that are too large, or that the real one lacks, and can choose the wrong order."], "structure": {"cell": {"a": 13.289, "b": 2.702, "c": 8.918, "beta": 109.3}, "sites": [["Ni", "2a", 0, 0, 0], ["Ni", "2a", 0.0527, 0, 0.7545], ["Ni", "2a", 0.2697, 0, 0.2466], ["Ni", "2a", 0.336, 0, 0.9894], ["Ni", "2a", 0.4556, 0, 0.5075], ["Ni", "2a", 0.6111, 0, 0.2487], ["Ni", "2a", 0.7321, 0, 0.757], ["Pt", "2a", 0.1154, 0, 0.5115], ["Pt", "2a", 0.6701, 0, 0.9981], ["Pt", "2a", 0.7928, 0, 0.5046], ["Pt", "2a", 0.9381, 0, 0.2419], ["Ge", "2a", 0.3996, 0, 0.7635]], "relaxed_in": "r²SCAN", "starting_structure": "a calculated one from the Alexandria database"}, "values": {"filled_shells": {"Ni 3d": {"electrons_per_atom": 8.8, "centre_eV": -2.05, "lower_mark_eV": -4.2, "upper_mark_eV": -0.6}, "Pt 5d": {"electrons_per_atom": 9.0, "centre_eV": -3.8, "lower_mark_eV": -6.1, "upper_mark_eV": -1.0}, "Ge 4s": {"electrons_per_atom": 1.5, "centre_eV": -9.91, "lower_mark_eV": -12.5, "upper_mark_eV": -3.4}, "Ge 4p": {"electrons_per_atom": 3.0, "centre_eV": -5.24, "lower_mark_eV": -8.8, "upper_mark_eV": -1.9}}, "states_at_the_fermi_level_per_eV_per_atom": 0.78, "mean_states_per_eV_per_atom_in_ranges_from_the_fermi_level": {"−1.5 to 0 eV": 1.66, "−0.3 to 0 eV": 0.89, "0 to 0.3 eV": 0.83, "0 to 1.5 eV": 0.59}, "shares_at_the_fermi_level_percent": {"Ni 3d": 67, "Pt 5d": 21, "Ge 4p": 2, "Ge 4s": 1, "the rest": 9}, "states_at_the_fermi_level_per_eV_per_atom_of_its_element": {"Ni 3d": 0.9, "Pt 5d": 0.5, "Ge 4s": 0.083, "Ge 4p": 0.21}}, "ground_state": {"method": "r²SCAN", "program": "our DFT code", "energy_above_hull_meV_per_atom": 77, "magnetic_order": "ferromagnetic"}, "notes_on_the_results": {"notes": ["Within 1.5 eV of the Fermi level the density of states, per eV and atom and averaged over about 0.1 eV, is highest (2.40) at −1.45 eV. Within 1.5 eV of the Fermi level it is lowest (0.28) at the upper end of that range."]}, "run_times": {"this_property": ["Our DFT code, r²SCAN single point with density of states (12 atoms, 845 k-points, 5,000-point k-mesh for the density of states, spin-polarised): 7.7 min on 16 vCPUs (AMD EPYC)."]}}